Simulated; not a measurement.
{"formula": "YSc", "space_group": "Pnma", "property": "Bader charges", "method": {"name": "r²SCAN, with Bader's analysis of the density", "program": "our DFT code", "known_error": "In our tests on over 100 crystals, our DFT code's and VASP's mean charges of an element differed by 0.01 e in the median, and by about 0.3 e at most, in perchlorates, where our DFT code's match a calculation with all the electrons."}, "notes": ["A Bader charge is not an oxidation state: in a salt it's usually smaller, and in an alloy it also counts how the atoms share the space.", "Our own script averages the atoms' charges, and gives any maximum of the density on a bond between two like atoms of a non-metal or metalloid to those atoms.", "Electrons between the atoms, as in an electride, count as an atom's unless the density has a maximum there.", "The remaining notes are on the crystal's structure and ground state.", "r²SCAN can give a metal moments that are too large, or that the real one lacks, and can choose the wrong order."], "values": {"mean_charges_e": {"Y": 0.46, "Sc": -0.46}, "mean_basin_volumes_Å3": {"Y": 27.1, "Sc": 31.3}}, "structure": {"cell": {"a": 6.032, "b": 5.594, "c": 6.929}, "sites": [["Y", "4c", 0.0927, 0.25, 0.1267], ["Sc", "4c", 0.075, 0.25, 0.6232]], "relaxed_in": "r²SCAN", "starting_structure": "a calculated one from the Alexandria database"}, "ground_state": {"method": "r²SCAN", "program": "our DFT code", "energy_above_hull_meV_per_atom": 34, "magnetic_order": "ferromagnetic"}, "run_times": {"this_property": ["Our DFT code, r²SCAN single point with Bader charges (8 atoms, 360 k-points, spin-polarised): 43 s on 16 vCPUs (Intel Xeon)."]}}